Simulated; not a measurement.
{"formula": "MgSiP2", "space_group": "I-42d", "property": "relaxed structure and ground state", "method": {"name": "r²SCAN+D4", "program": "dft", "in_general": "The crystal is relaxed with density functional theory in a plane-wave PAW code, using r²SCAN+D4, with spin. That is r²SCAN, a meta-GGA functional, with the D4 correction for dispersion forces. DFT starts from a learned potential's guess (PET-MAD or PET-OMat) where that lies near the starting structure, and from the starting structure too where the guess goes far. A few collinear magnetic orders are tried wherever a moment survives, and the relaxation keeps the starting symmetry unless such an order lowers it. All this is at 0 K, for perfectly ordered crystals, without zero-point energy, spin–orbit coupling or a Hubbard U. D4 adds an attraction between pairs of atoms, whose strength goes by their elements, their numbers of neighbours and their estimated charges, and a term for triples. For many elements the pairs' strength can change abruptly with the number of neighbours, which put steps of up to 40 meV per atom in the energies of their measured crystals as we scaled the cells. Such steps turned up with Be, Na, Mg, K, Ca, Cr, Mn, Fe, Co, Ni, Rb, Sr, Tc, Ru, Pd, In, Sn, Cs, Ba, Eu, Re, Os, Tl and Pb, though seldom with some of them. Smaller ones, of up to about 7 meV per atom, also turned up with some of the other elements, most often Mo and W."}, "notes": ["The dispersion term of r²SCAN+D4 can change abruptly with an atom's number of neighbours. As we scaled measured crystals' cells, this put steps of up to 29 meV per atom in the energies of some with Mg. We didn't check this crystal or its elements' references for such a step. One could make its cell and energy wrong."], "values": {"volume_Å3_per_atom": 20.65, "density_g_per_cm3": 2.3, "formation_energy_eV_per_atom": -0.532, "band_gap_eV": 1.59, "least_direct_gap_eV": 1.59, "magnetic_order": "none"}, "structure": {"cell": {"a": 5.706, "c": 10.148}, "sites": [["Mg", "4a", 0, 0, 0], ["Si", "4b", 0, 0, 0.5], ["P", "8d", 0.2922, 0.25, 0.125]], "relaxed_in": "r²SCAN+D4", "starting_structure": "a calculated one from the Open Quantum Materials Database", "before_relaxation": {"space_group": "I-42d", "cell": {"a": 5.737, "c": 10.253}, "sites": [["Mg", "4a", 0, 0, 0], ["Si", "4b", 0, 0, 0.5], ["P", "8d", 0.2911, 0.25, 0.125]]}}, "notes_on_the_results": {"notes": ["Relaxed MgSiP₂: space group I-42d, 8 atoms in the primitive cell, 20.65 Å³ per atom, 2.30 g/cm³", "Neighbours: Mg has 4 P at 2.53 Å [MgP₄ tetrahedron, angles 105 to 120°]. Si has 4 P at 2.25 Å [SiP₄ tetrahedron]. P has 2 Si at 2.25 Å (116° apart) and 2 Mg at 2.53 Å. The shortest Mg–Mg distance is 3.82 Å, Mg–Si 3.82 Å and Si–Si 3.82 Å.", "Formation energy: −0.532 eV per atom, from hcp Mg (space group P6_3/mmc), Si (space group Fd-3m) and black P (space group Cmce; measured enthalpies start from red P or else from white P, which lies higher).", "Magnetism: no moments survive from a start with parallel spins.", "Band gap (r²SCAN+D4): 1.59 eV, direct, at Γ."]}, "run_times": {"this_calculation": ["r²SCAN+D4 single point, 2 runs (8 atoms): 14 s (245 k-points) and 27 s (75 k-points, spin-polarised) on 4 vCPUs (Intel Xeon).", "r²SCAN+D4 relaxation (8 atoms, 75 k-points, 4 steps): 28 s on 4 vCPUs (Intel Xeon).", "r²SCAN+D4 single point with band energies, 2 runs (8 atoms, 75 k-points): 9 s (bands at 3 k-points) and 18 s (bands at 50 k-points) on 4 vCPUs (Intel Xeon).", "Together these used 6.4 vCPU-minutes."]}}